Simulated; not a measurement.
{"formula": "BaRh4Sn6", "space_group": "I-42m", "property": "optical response and colour of a metal", "method": {"name": "r²SCAN", "program": "dft", "known_error": "In our tests on 21 metals, its reflectance near 633 nm missed the measured one by 4 percentage points in the median, but by 19 to 28 in copper, TiN and AuAl₂, and in an earlier test by 38 in VN."}, "notes": ["The spectrum is that of independent particles, without local fields or spin–orbit coupling. The free electrons' damping isn't calculated, but taken as 0.1 eV. The transitions between bands are smeared by 0.1 eV, and their lifetimes, which would smooth peaks and dips, are left out.", "A reflectance is a flat surface's at normal incidence, and the colour is that of its mirror reflection in daylight. They and ε are means over polarisations. The film is free-standing and has that mean ε, and the sunlight is AM1.5G. The sphere is far smaller than the wavelength, and a value for a range is a mean over photon energy.", "The lowest plasmon is taken as the first energy at which ε₁ rises through zero with an ε₂ under 2, or under 5 if that zero is sharp. The strongest peak of energy loss can lie far higher. Over 8 eV ε₁ often grazes zero, so the plasmon can be many eV wide, and another zero could have counted. Its energy hasn't been tested against measurement."], "values": {"unscreened_plasma_energy_of_free_electrons_eV": 2.74, "least_unscreened_plasma_energy_over_polarisations_eV": 1.74, "polarisation_of_plasmon_and_onset": "across c", "lowest_plasmon_eV": 13.38, "interband_onset_eV": null, "reflectance_percent": {"450 nm": 51, "550 nm": 53, "633 nm": 52, "650 nm": 52}, "permittivity_at_633_nm": {"ε1": 14, "ε2": 24}, "interband_ε2": {"0.5 eV": 21, "0.75 eV": 14, "1 eV": 13, "1.25 eV": 12, "1.5 eV": 18, "2 eV": 24, "3 eV": 16, "5 eV": 9.2}, "colour_CIELAB": {"L*": 78, "a*": -2, "b*": 1, "C*": 2}, "sunlight_absorbed_by_an_opaque_piece_percent": 50, "daylight_through_a_10_nm_film_percent": 18, "width_of_hyperbolic_range_eV": 0.0, "absorption_of_a_small_sphere_in_water_um2_per_um3": {"400 to 700 nm": 11, "700 to 1350 nm": 3.4}, "mean_interband_ε2_from_800_to_2500_nm": 15}, "structure": {"cell": {"a": 7.083, "c": 9.674}, "sites": [["Ba", "2a", 0, 0, 0], ["Rh", "8i", 0.1728, 0.1728, 0.4152], ["Sn", "4c", 0, 0.5, 0], ["Sn", "8i", 0.1762, 0.1762, 0.6962]], "relaxed_in": "r²SCAN", "starting_structure": "a calculated one from the Open Quantum Materials Database"}, "ground_state": {"method": "r²SCAN", "program": "dft", "energy_above_hull_meV_per_atom": 0, "magnetic_order": "none"}, "notes_on_the_results": {"notes": ["The free electrons' plasma energy is 2.74 eV (3.1 across c and 1.7 along c). The plasmon is given for light polarised across c, where the crystal conducts best. That polarisation's ε₁ first rises through zero at 0.73 eV, but with an ε₂ of 17 that is too damped to count as a plasmon. The lowest zero that is sharp, or has little loss, is the plasmon at 13.38 eV.", "Up to 8 eV, the mean ε₂ of the transitions between bands has a local peak of 25 at 2.1 eV. For light polarised across c, the ε₂ of the transitions between bands is already over 1 at 0.3 eV, the lowest energy that is looked at, so no onset is given. A clear window, in which it stays under 1 just above the plasmon, is looked for only where the plasmon lies under 5 eV.", "The absorption of a small sphere of it in water has no strong, clear peak between 0.5 and 5 eV, but rises to 56 μm² per μm³ by 5 eV. The sphere's plasmon needs ε₁ near −3.5 and a small ε₂.", "From 2.55 eV to 3.23 eV, ε₁ is negative for one polarisation and positive for another, and that is the widest of several such stretches. But to count as hyperbolic it has to be larger in size than ε₂ in both, and no such range is 0.05 eV wide. Within that stretch it comes nearest at 3.08 eV, where ε is −2.2 + 14i across c and 3.5 + 15i along c."]}, "run_times": {"this_property": ["r²SCAN single point with independent-particle optics (11 atoms, 7×7×7 k-mesh, 94 empty bands, k·p interpolation between the k-points): 34 min on 4 vCPUs (Intel Xeon 6975P-C)."]}}